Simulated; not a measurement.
{"defect": "a dangling bond on O, backed by one Si", "passivant": "H", "place": "3.6 Å into the amorphous SiO₂ from interface 1, 3C-SiC(001) under SiO₂", "stack": "SiO₂ on 3C-SiC(001)", "series": ["H on the dangling bonds in a stack of SiO₂ on 3C-SiC(001)"], "model": "The clean cell has 270 atoms and is 11.1 × 11.1 Å in the plane. It repeats 14 Å of 3C-SiC and 11 Å of amorphous SiO₂, with no vacuum. In the plane the 3C-SiC has r²SCAN's lattice constant (a = 4.357 Å). The film is one small, fully bonded network of about 2.2 g/cm³, which stands in for the glass. Interface 1 has 24 Si–O bonds to the film. Interface 2 has 25 Si–O bonds to the film. The cell is one of 48 networks that were annealed by switching bonds under a model of springs, with four H atoms on chosen sorts of site. The learned potential PET-MAD relaxed the lowest, and r²SCAN chose among eight for a low energy, a clean gap, a small field in the channel and a usual density. The cell was aged until 47 anneals and pushes with PET-MAD proposed nothing that r²SCAN put 0.01 eV lower. r²SCAN then relaxed its atoms and its period. A real interface has many local structures, and this is only one.", "method": "Plane-wave PAW DFT in our DFT code, with waves that fade out about a cutoff of 510 eV and end at 561, the one k-point (¼, ¼, ¼) and 0.01 eV of Gaussian smearing. The meta-GGA r²SCAN and the screened hybrid HSE06 each relaxed all the atoms, at a fixed lattice. The learned potential PET-MAD, which knows no charge, relaxed 10 starts of the bare defect and 13 with the passivant, and proposed their forms. Rough neutral single points, and then the relaxed states' orbitals, suggested which charges could be stable with the Fermi level between about -1.6 and 3.8 eV on HSE06's scale below. No charge past ±4 was tried, nor past ±2 in a cell that differs from the clean one only by an O atom or an added H. r²SCAN relaxed the likeliest forms, and any that were built by rule, with the charge +1, 0 or −1 when bare and 0 with the passivant. In each charge that the passivated one held, it also relaxed any new form among the lowest two that another learned potential found from those forms and 32 or more distortions. HSE06 relaxed the lowest of them, and further starts. Each charge's lowest state was then solved again with a free spin and a search for lower electronic states. A charge counts only if it stays at the defect, and its periodic images are removed by this study's own solution of Komsa and Pasquarello's model for layered dielectrics. The single points are only of the charges that HSE06 holds. So small a cell can't show a shallow level. A layer's band edges are calculated apart, in the same functional on a k-mesh, and lined up by the potential at its inner atoms. They are the bulk material's, and lack a thin layer's confinement, though a monolayer's are those of the lone sheet. A crystal's have r²SCAN's shift from spin–orbit coupling, which nothing else has, and a glass's lie in the tails of its bands. No energy has vibrations or temperature.", "known_errors": "Against 10 measured activation energies of H₂'s reaction with dangling bonds and of the H's loss, with zero-point terms, HSE06 was 0.35 eV off on average (16% of their size). That missed our marks, but beat predicting no change between like cases. The others' mean misses were: HISS 0.36 eV (17%), r²SCAN 0.39 eV (18%). At the Si and Ge of a channel, its barriers counted from H₂ in the gas were on average 0.33 eV too low (21%), and its energies to free an H atom 0.48 eV too high (18%). Some of the measured barriers count from H₂ dissolved in the oxide, which could move that first error by 0.1 eV (6%) either way. Those are all in Si, SiGe, SiC or SiO₂, and no other material's, passivant's or step's energy was checked. r²SCAN's anharmonic X–H stretches were on average 2.6% from 12 measured ones, some of them on free surfaces. That failed our check, as it did no better between like cases than predicting no change. Against 10 measured levels of dangling bonds at Si and SiC under SiO₂, HSE06 was 0.58 eV off on average (28% of the gap). That failed our check, as it did no better between like cases than predicting no change. On Si its +1/0 levels were on average 0.31 eV too low (28%), and its 0/−1 levels 0.13 eV too high (12%). On SiC those of a C adatom over a second-layer C, which may not be the measured centre, were 2.01 eV too high (62%). On the hollow site, which was tried afterwards, its +1/0 level was 0.43 eV too low (13%), and its 0/−1 level 0.92 eV too high (28%). Against 46 measured levels of main-group defects in bulk crystals, placed in the middle of such stacks' channels, HSE06 gave a value for 43, and was 0.13 eV off on average (7% of the gap). That missed our marks, but beat predicting no change between like cases. Against 24 measured levels of transition metals placed likewise, HSE06 was 0.18 eV off on average (13% of the gap). That passed our check. Against 9 measured levels in insulators, which are less surely assigned, HSE06 gave a value for 7, and was 0.54 eV off on average (8% of the insulator's calculated gap), mostly too low. That missed our marks, but beat predicting no change between like cases. Against 36 measured valence offsets at insulators, HSE06 was 0.73 eV off on average (36% of their size), mostly too low. That missed our marks, but beat predicting no change between like cases. HSE06's isotropic hyperfine couplings were a median of 22% from 9 measured ones. That missed our marks, but beat predicting no change between like cases. This stack's HSE06 barrier for electrons from the valence edge of 3C-SiC into amorphous SiO₂, as a mean over its interfaces, is 0.64 eV (11%) under one laboratory's measurement. A 4×4 k-mesh moved r²SCAN's formation energies of seven defects by up to 0.03 eV (about 1%) in a stack on Si that is 12 Å wide, and a Si vacancy's by 0.18 eV (about 5%) in one of 11 Å. The search for forms had one round unless the method says two, and it can miss a lower one, above all in a glass. After one round, a harder search put some charge over 0.1 eV lower in r²SCAN in 18 of 70 random defects, by 0.55 eV on average (19% of those formation energies) and up to 1.3. After two, a third round did so in 8 of 50 others, by 0.47 eV on average (23% of those formation energies) and up to 1.0. A state with fewer than two unpaired electrons had our DFT code's light search for lower electronic states, and its standard one lowered none of 180 such states. In 139 defects, VASP's r²SCAN levels on the same structures differed by 0.02 eV on average (0.8% of the first layer's HSE06 gap). In 73 cases drawn at random, a wider search from another seed found a passivated form over 0.1 eV lower in r²SCAN for 21, by up to 3.44 eV (74% of its binding energy). In 69 cases, VASP's r²SCAN binding energy on the same structures differed by 0.03 eV on average (0.5%).", "notes": ["The passivated site is the clean stack's own, which was built round this H.", "In each charge the search preferred forms in which the passivant stays as a cap on that atom. One with other bonds can be lower.", "The lone interstitial: In HSE06's charge +1 it brings the new bond O244–H271.", "Bare: The defect may have further levels in its own layer's wider gap, since a charge whose orbital lies in the bands of 3C-SiC can't be kept on it here.", "Bare: In charge −1 it lies 4.7 Å into the amorphous SiO₂ from interface 1, 3C-SiC(001) under SiO₂.", "With the passivant: No other charge was run, as no form had an orbital at the defect that could take one in that range. This cell can't show a shallow level.", "With the passivant: The defect may have further levels in its own layer's wider gap, since a charge whose orbital lies in the bands of 3C-SiC can't be kept on it here.", "The interstitial H that some binding energies count from isn't at the named place in every charge. In HSE06 its charge +1 lies 2.4 Å into the amorphous SiO₂."], "conventions": "Edges, levels and orbitals count from each functional's own valence edge of 3C-SiC, where that layer comes nearest to the bare defect, though a lone interstitial inside that layer counts from the edge at its own place. A built-in field makes that edge vary with depth, which moves any energy that changes the charge. A binding energy is what it takes to remove the passivant, and a reaction energy is negative where passivation gives energy off. An energy at an edge or at mid-gap has the Fermi level there in 3C-SiC, and each defect in its lowest held charge. Atoms keep their numbers in the clean stack, added ones follow those, and z runs across the layers. Each near atom is at its periodic image nearest the defect, so a bond may cross the cell's edge. An IAO charge is an atom's charge in our DFT code's intrinsic atomic orbitals.", "band_edges_eV": {"HSE06": {"3C-SiC": {"valence": 0.0, "conduction": 2.22}, "amorphous SiO₂": {"valence": -2.11, "conduction": 5.36}}, "HISS": {"3C-SiC": {"valence": 0.0, "conduction": 2.75}, "amorphous SiO₂": {"valence": -2.43, "conduction": 6.11}}, "TASK": {"3C-SiC": {"valence": 0.0, "conduction": 1.99}, "amorphous SiO₂": {"valence": -1.95, "conduction": 6.54}}, "r²SCAN": {"3C-SiC": {"valence": 0.0, "conduction": 1.72}, "amorphous SiO₂": {"valence": -1.71, "conduction": 4.66}}, "G₀W₀ from HSE06, in the bulk crystal, on HSE06's scale, with no like correction to the defect's levels": {"known_error": "G₀W₀'s edges aren't shown to be better than the hybrids'. It has no vertex terms or vibrations, its gap of Si is 1.41 eV, or 26% over the 1.12 measured at room temperature, and a start from r²SCAN made seven crystals' gaps 6 to 15% narrower.", "3C-SiC": {"valence": -0.69, "conduction": 2.13}}}, "binding_energy_eV": {"against a free H atom": {"with both in charge 0": {"HSE06": 5.54, "HISS": 5.56, "r²SCAN": 5.54}, "at the valence edge": {"HSE06": 5.54, "HISS": 5.56, "r²SCAN": 5.54}, "at mid-gap": {"HSE06": 5.54, "HISS": 5.56, "r²SCAN": 5.46}, "at the conduction edge": {"HSE06": 4.6, "HISS": 4.59, "r²SCAN": 4.6}}, "against interstitial H, as found at one place 4.9 Å into the amorphous SiO₂": {"at the valence edge, where HSE06 gives that the charge +1": {"HSE06": 2.7, "r²SCAN": 3.15}, "at mid-gap, where HSE06 gives that the charge +1": {"HSE06": 3.81, "r²SCAN": 3.94}, "at the conduction edge, where HSE06 gives that the charge +1": {"HSE06": 3.98, "r²SCAN": 3.94}}}, "reaction_energy_at_mid-gap_eV": {"exchanging atoms with H₂ molecules": {"HSE06": -3.27, "HISS": -3.3, "r²SCAN": -3.13}}, "effect on the gap of 3C-SiC": {"bare, it has a deep level in the gap; with the passivant, it is neutral across the gap": ["HSE06", "HISS", "r²SCAN"]}, "lowest_held_charges_as_the_Fermi_level_rises_through_that_gap": {"bare": {"HSE06": ["0", "−1"], "HISS": ["0", "−1"], "TASK": ["0", "−1"], "r²SCAN": ["0", "−1"]}, "passivated": {"HSE06": ["0"], "HISS": ["0"], "r²SCAN": ["0"]}}, "charge_transition_levels_eV": {"bare": {"0/−1": {"HSE06": 1.29, "HISS": 1.78, "TASK": 1.03, "r²SCAN": 0.79}}, "passivated": "No deep level was found."}, "agreement_of_the_functionals": {"spread_of_the_binding_energy_at_mid-gap": "0.10 eV, or 2% of HSE06's binding energy", "all_give_the_reaction_with_the_elements_one_sign": true, "all_give_one_effect_on_the_gap": true}, "bare_at_mid-gap_in_HSE06": [{"charge": "0", "net_spin_moment_mu_B": 1, "atoms": [{"atom": "O173", "bonds_angstrom": {"Si177": 1.654}, "iao_charge": -0.49, "iao_charge_in_the_clean_stack": -0.86}], "largest_move_of_a_host_atom_angstrom": {"within 5 Å": 0.09, "beyond": 0.02}, "hirshfeld_spins": {"O173": 0.89}, "hyperfine_couplings_MHz": [{"atom": "O173", "isotope": "O-17", "isotropic": -34.0, "principal_values": [-310.5, 103.3, 105.1]}, {"atom": "Si177", "isotope": "Si-29", "isotropic": 42.4, "principal_values": [40.5, 42.7, 44.0]}, {"atom": "O269", "isotope": "O-17", "isotropic": -1.0, "principal_values": [-16.9, 6.9, 7.0]}, {"atom": "O205", "isotope": "O-17", "isotropic": -5.9, "principal_values": [-11.6, -3.3, -2.9]}], "localised_orbitals": [{"eV": -2.07, "spin": "down", "filling": 1.0, "share_on_the_near_atoms": 0.64, "largest_shares": {"O173": 0.44, "O205": 0.07}}, {"eV": 1.48, "spin": "down", "filling": 0.0, "share_on_the_near_atoms": 0.99, "largest_shares": {"O173": 0.86}}], "included_correction_for_periodic_images_eV": 0.0}], "passivated_in_HSE06": [{"charge": "0", "net_spin_moment_mu_B": 0, "atoms": [{"atom": "O173", "bonds_angstrom": {"H174": 0.958, "Si177": 1.613}, "bond_angles_degrees": [120.3], "iao_charge": -0.86, "iao_charge_in_the_clean_stack": -0.86}, {"atom": "H174", "bonds_angstrom": {"O173": 0.958}, "iao_charge": 0.43, "iao_charge_in_the_clean_stack": 0.43}], "distances_across_the_defect_angstrom": {"O173–H174": 0.96}, "largest_move_of_a_host_atom_angstrom": {"within 5 Å": 0.01, "beyond": 0.01}, "included_correction_for_periodic_images_eV": 0.0, "near_atoms_angstrom": {"H174": [-0.02, 0.01, -0.48], "O173": [0.02, -0.01, 0.48], "Si177": [0.73, -1.23, 1.25], "O205": [0.14, -2.66, 0.77], "O223": [2.31, -1.26, 0.98], "O269": [0.5, -1.0, 2.84], "O213": [1.14, -1.08, -2.99], "O263": [-0.63, 1.45, -3.03], "O229": [1.56, 2.15, -2.37], "O250": [0.63, 3.6, -0.39], "Si175": [-0.04, 0.14, 3.84], "O214": [0.72, 1.55, 3.48], "Si192": [1.94, 3.21, -1.24], "O262": [-1.64, 0.15, 3.71], "O211": [-1.08, -2.55, -3.02], "O249": [-2.78, -0.04, -3.01], "H170": [3.26, 0.2, -2.63], "Si166": [0.03, -1.82, -3.91], "Si162": [-1.71, 0.71, -3.94]}}], "hydrogen's_vibrations_in_r²SCAN": {"charge": "0", "stretches_with_only_that_bond's_atoms_moving_per_cm": [{"bond": "O173–H174", "length_angstrom": 0.96, "with_H": {"harmonic": 3847, "anharmonic_fundamental": 3682}, "with_D": {"harmonic": 2801, "anharmonic_fundamental": 2712}}], "harmonic_modes_of_its_H_with_all_other_atoms_held_per_cm": [294, 776, 3740], "their_zero_point_energy_eV": {"H": 0.298, "D": 0.211}}, "run_times": ["r²SCAN relaxation in our DFT code, 7 runs (269 to 270 atoms): 36 to 446 s each on 16 vCPUs (AMD EPYC, Intel Xeon).", "search of the defect's forms with the learned potential PET-MAD, 4 runs (269 to 271 atoms): 303 to 771 s each on 16 vCPUs (AMD EPYC, Intel Xeon).", "r²SCAN single point with a search for lower states in our DFT code, 3 runs (269 to 270 atoms): 91 to 477 s each on 16 vCPUs (AMD EPYC, Intel Xeon, Intel Xeon 6975P-C).", "r²SCAN rough single points on the proposed forms in our DFT code, 8 runs (269 to 271 atoms): 66 to 130 s each on 16 vCPUs (AMD EPYC, AMD EPYC 9755, Intel Xeon 6975P-C).", "HSE06 relaxation in our DFT code (270 atoms): 219 s on 16 vCPUs (AMD EPYC).", "HSE06 single point with a search for lower states in our DFT code (270 atoms): 30 s on one H200.", "HSE06 relaxation in our DFT code, 8 runs (269 to 271 atoms): 14 to 27 s each on one H100.", "HSE06 single point with a search for lower states in our DFT code, 6 runs (269 to 271 atoms): 29 to 53 s each on one H100.", "HISS single point with a search for lower states in our DFT code, 3 runs (269 to 270 atoms): 44 to 73 s each on one H100.", "HISS single point with a search for lower states in our DFT code (270 atoms): 49 s on one H200.", "TASK single point with a search for lower states in our DFT code, 2 runs (269 atoms): 10 to 19 s each on one H100.", "TASK single point with a search for lower states in our DFT code (270 atoms): 91 s on 16 vCPUs (AMD EPYC).", "r²SCAN relaxation in our DFT code, 25 runs (270 to 271 atoms): 9 to 21 s each on one H100.", "relaxations with a learned potential, and not DFT, 7 runs (270 to 271 atoms): 8 to 17 s each on one shared H100.", "r²SCAN single point with a search for lower states in our DFT code, 4 runs (270 to 271 atoms): 10 to 12 s each on one H100.", "r²SCAN displacements of hydrogen in our DFT code (270 atoms): 520 s on 16 vCPUs (AMD EPYC 9755)."]}